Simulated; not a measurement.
{"formula": "BiTaO4", "space_group": "Pnna", "property": "point defect", "of": {"defect": "Ti on Ta's site"}, "method": {"name": "HSE06 supercell at one k-point, with the atoms held where r²SCAN left them after a search in PBEsol, and corrected for its size", "program": "VASP 6.6.1, with our DFT code for the band gap and the permittivities, and pydefect 0.10.1 for the correction", "known_error": "Only two deep acceptors' levels were checked, which were 0.06 and 0.13 eV deeper than measured."}, "notes": ["Charges from +3 to −1 were calculated, in a supercell of 96 atoms whose images lie 11.3 Å apart. There, at one mean-value k-point, away from Γ, VASP relaxed 14 defect structures with PBEsol, and then, with r²SCAN, the best at each charge that the defect held. A relaxation stops, often at its first step in the second functional, once it is predicted to gain under 4 meV more in the first or 8 meV in the second, and that gain is counted. One that runs out of steps may have up to 50 meV left. The size correction (after Kumagai and Oba) uses a static permittivity of 30 to 112 by axis.", "Where Ti has a partly filled d or f shell, its levels are less sure, since its structures and spins come from semilocal functionals, and a hybrid too can misplace such a shell.", "This Ti has no valence electron left to give once the defect's charge is −1, so at +1 the further holes are on the host's atoms. Only the nearest neighbours are listed, so longer bonds may be left out.", "In such a compound of Bi and Ta, HSE06's gap may be too wide as well as too narrow, and the levels' depths err with it.", "The remaining notes are on the crystal's structure and ground state.", "With spin–orbit coupling a gap in r²SCAN is usually too narrow, so it needn't be nearer the real one than the gap without."], "caution": "Some of these results are doubtful; see the notes after them.", "values": {"host_band_gap_eV": 4.45, "stable_charges": [2, 1, -1], "transition_levels": [{"charges": "+2/+1", "above_valence_band_eV": 1.09, "below_conduction_band_eV": 3.36}, {"charges": "+1/-1", "above_valence_band_eV": 1.1, "below_conduction_band_eV": 3.36}]}, "structure": {"cell": {"a": 5.66, "b": 11.801, "c": 4.985}, "sites": [["Bi", "4c", 0.25, 0, 0.2209], ["Ta", "4d", 0.6361, 0.25, 0.25], ["O", "8e", 0.0849, 0.0977, 0.9123], ["O", "8e", 0.1435, 0.6959, 0.0058]], "relaxed_in": "r²SCAN", "starting_structure": "a measured one from the Crystallography Open Database"}, "ground_state": {"method": "r²SCAN", "program": "our DFT code", "energy_above_hull_meV_per_atom": 0, "magnetic_order": "none"}, "notes_on_the_results": {"notes": ["VASP then ran HSE06 on five of the defect's structures and on the perfect cell, with the atoms held. Those are the states that were stable in r²SCAN or might become so, with any other spin that lay lowest in PBEsol but that neither of the two could hold, and the hybrid hasn't tested any other charge. The valence-band top is the perfect cell's highest level, moved by r²SCAN's step from its k-point to the true top, and the gap of 4.5 eV is HSE06's by our DFT code. These values leave out spin–orbit coupling, which narrows the ground state's gap by 0.27 eV.", "As the Fermi level rises through the gap, the defect's charge goes from +2 to +1, then −1. (+2/+1) lies 1.09 eV above the valence-band top and 3.36 eV below the conduction-band bottom. (+1/−1) lies 1.10 eV above the valence-band top and 3.36 eV below the conduction-band bottom. It takes more than one electron at once (negative U), and there the charge 0 lies 0.36 eV higher.", "Counting from the valence-band top, the study from r²SCAN's energies, in the same gap, has (+2/−1) at 1.02 eV.", "At a charge of −1, it has 6 O at 1.85 to 2.14 Å, where Ta had 6 O at 1.89 to 2.10 Å. At a charge of +1, it has 6 O at 1.89 to 2.03 Å, where Ta had 6 O at 1.89 to 2.10 Å, and lies 0.3 Å off the site, and 2 O atoms have moved 0.7 to 0.8 Å off their sites, and two O have formed a bond of 1.49 Å. At a charge of +2, with one unpaired electron and 91% of the atoms' spin on two O, it has 6 O at 1.82 to 2.10 Å, where Ta had 6 O at 1.89 to 2.10 Å, and lies 0.5 Å off the site, and 2 O atoms have moved 0.8 Å off their sites, and two O have formed a bond of 1.37 Å.", "At a charge of +2, HSE06 leaves a force of 1.9 eV/Å, net of any in the perfect cell, on an atom, so that state might gain up to some tenths of an eV by relaxing.", "The remaining notes are on the crystal's structure and ground state.", "Without spin–orbit coupling, a wide gap in r²SCAN of an oxide of Bi is typically within about 10% of the measured edge of absorption."]}, "run_times": {"this_property": ["Our DFT code, r²SCAN single point (24 atoms, 24 k-points): 12 s on 4 vCPUs (AMD EPYC).", "Our DFT code, HSE06 single point with band energies (24 atoms, 18 k-points, bands at 3 k-points): 68 s on 16 vCPUs (AMD EPYC).", "Our DFT code, r²SCAN single point with band energies (24 atoms, 64 k-points, bands at 4 k-points): 22 s on 4 vCPUs (AMD EPYC).", "Our DFT code, r²SCAN DFPT Γ-point phonons, permittivity and Born charges with their ground state (24 atoms, 24 k-points, further k-points of its own for the field's response): 68 s on 16 vCPUs (AMD EPYC).", "Our DFT code, r²SCAN DFPT Γ-point phonons with their ground state (24 atoms, 120 k-points): 2.3 min on 16 vCPUs (AMD EPYC).", "pydefect, finite-size charge corrections, 25 runs: 2 to 5 s each on 4 vCPUs, summing to 66 s.", "Its runs, timed or not, include those on the perfect crystal, and the semilocal search for the defect's structures."]}}